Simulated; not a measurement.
{"formula": "AlTiW2O8", "space_group": "P-1", "property": "surface energy and band edges", "of": {"face": "(1 1 2)", "termination": "O, with O at 0.10 Å and O at 0.44 Å beneath it as cut"}, "method": {"name": "r²SCAN+U (U = 1.4 eV on Ti and 3 eV on W) on a slab", "program": "dft"}, "notes": ["The cut parts a slightly buckled plane of atoms, and a face that ends in the whole plane can have very different values.", "In the slab, the orbitals that have a U started from the crystal's own filling. The free atoms were slightly shaken. The outer ions' other fillings weren't searched, and one may lie lower.", "The slab is bare and stoichiometric. A learned potential (PET-OMat) chose its cut and starting positions, from which r²SCAN+U relaxed it.", "The values leave out spin–orbit coupling.", "The remaining notes are on the crystal's structure and ground state.", "The gap in r²SCAN+U may be too narrow, but a U on Mo or W can also open a gap in a crystal that is really a metal.", "The magnetic orders were compared without spin–orbit coupling, which is strong on W, and can change which is lowest.", "r²SCAN+U can choose the wrong magnetic order, or give one to a crystal that really has none.", "With a U, an order of the d orbitals can distort a crystal far more than it really does."], "caution": "Some of these results are doubtful; see the notes after them.", "structure": {"cell": {"a": 5.014, "b": 5.496, "c": 9.139, "alpha": 89.46, "beta": 89.07, "gamma": 89.05}, "sites": [["Al", "2i", 0.2453, 0.3441, 0.2504], ["Ti", "2i", 0.2491, 0.3521, 0.74], ["W", "2i", 0.2539, 0.8346, 0.001], ["W", "2i", 0.2566, 0.8469, 0.4975], ["O", "2i", 0.0774, 0.6299, 0.6449], ["O", "2i", 0.0858, 0.6076, 0.1357], ["O", "2i", 0.0949, 0.1178, 0.1112], ["O", "2i", 0.0982, 0.1288, 0.6212], ["O", "2i", 0.399, 0.1216, 0.3777], ["O", "2i", 0.4153, 0.6022, 0.3598], ["O", "2i", 0.4176, 0.1331, 0.8838], ["O", "2i", 0.4275, 0.643, 0.8646]], "relaxed_in": "r²SCAN+U (U = 1.4 eV on Ti and 3 eV on W)", "starting_structure": "a calculated one from the Materials Project", "slab": {"atoms": 96, "thickness_A": 11.7, "surface_cell": {"a": 7.38, "b": 11.72, "gamma": 93.5}}}, "values": {"surface_energy_J_per_m2": null, "ionisation_energy_eV": null, "electron_affinity_eV": null}, "ground_state": {"method": "r²SCAN+U", "program": "dft", "energy_above_hull_meV_per_atom": 45, "magnetic_order": "antiferromagnetic"}, "notes_on_the_results": {"notes": ["The slab, or the cell that it's set against, may not have kept the crystal's state of spins and orbitals. So its figures are unreliable, and none is given as a value.", "The cut breaks 4.6 Al–O (1.96 Å), 4.6 Ti–O (1.83 to 2.18 Å) and 4.6 W–O (1.98 to 2.10 Å) bonds per nm², for the two new faces together.", "The remaining notes are on the crystal's structure and ground state.", "The crystal's relaxation began in space group P2/c with 24 atoms in the primitive cell, and didn't keep that symmetry.", "Against the structure on which the magnetic orders were first compared, the lowest one's relaxation strains the crystal by up to 1.1% and shifts atoms by up to 0.10 Å.", "A U works against bonds between atoms of Mo or W, and favours moments in their place. In this crystal, atoms of Mo or W have moments, and their polyhedra share edges or faces. Not all such neighbours really bond. But if these do, their moments, their couplings and the gap may be false, and a form with shorter bonds may be more stable. An oxide may also seem much more stable than it is: of 36 with such moments, the U lowered the energy above the hull in 28, and by over 100 meV per atom in 11."], "on_the_method": {"known_error": "None applies, since it gives no value."}}, "run_times": {"this_property": ["The learned potential PET-OMat, first guess at the structure, which DFT may not use (24 atoms): 9 s on 4 vCPUs (Intel Xeon).", "The learned potential PET-OMat, screening and relaxations of candidate slabs, 4 runs: from 1.9 min (at most 96 atoms, 1 face) to 13 min (at most 200 atoms, 3 faces) on 16 vCPUs (AMD EPYC), summing to 27 min.", "r²SCAN+U relaxation in a fixed cell, 11 runs (spin-polarised): from 61 s (24 atoms, 60 k-points, 9 steps) to 9.4 min (96 atoms, 6 k-points, cell with vacuum, 14 steps) on 16 vCPUs (Intel Xeon), summing to 56 min.", "r²SCAN+U single point, 14 runs (spin-polarised): from 30 s (24 atoms, 60 k-points) to 4.0 min (96 atoms, 12 k-points, cell with vacuum) on 16 vCPUs (Intel Xeon), summing to 25 min.", "r²SCAN+U single point with band energies, 4 runs (spin-polarised): from 20 s (24 atoms, 32 k-points, bands at 1 k-point) to 7.8 min (96 atoms, 12 k-points, bands at 22 k-points, cell with vacuum) on 16 vCPUs (Intel Xeon), summing to 19 min.", "HSE06 single point with band energies, 2 runs (24 atoms, 32 k-points, bands at 2 k-points, spin-polarised): 2.7 to 3.5 min each on 16 vCPUs (Intel Xeon).", "PBEsol+U single point, 2 runs (24 atoms, 12 k-points, spin-polarised): 12 s each on 4 vCPUs (AMD EPYC).", "PBEsol+U search for the lowest filling of the orbitals (24 atoms, 12 k-points, spin-polarised, light settings): 64 s on 4 vCPUs (AMD EPYC).", "HSE06 single point (48 atoms, 8 k-points, spin-polarised, cell with vacuum): 40 min on 16 vCPUs (Intel Xeon).", "HSE06 single point, unfinished, 2 runs (72 atoms, 6 k-points, spin-polarised, cell with vacuum): 6.7 to 10 h each on 16 vCPUs (Intel Xeon).", "Together these used 313 vCPU-hours.", "These runs were for 4 cuts of its faces together."]}}